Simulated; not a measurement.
{"fragment": "CH3", "formula": "CH3", "covered_by": "cod*, 2 in the cell, or 1.3 a nm²", "abbreviations": {"cod": "1,5-cyclooctadiene, C8H12"}, "face": "Ru(0001)", "about": "Part of a network of reactions for the thermal atomic layer deposition of Ru on itself. The slab was cut from the crystal at rev-vdW-DF2's lattice (a = 2.711, c = 4.276 Å), and is 6.4 Å thick, with its lowest 50% of atoms held. In rev-vdW-DF2's tests of this slab with Cl, CO and an adatom, a finer k-mesh than the energies' moved an energy of adsorption by up to 0.01 eV (0.5%), a wider cell (where the site was the same) by 0.01 eV (0.6%), and more held layers by 0.07 eV (3.3%), where the percentages are of those energies' mean size.", "method": "Plane-wave PAW DFT in our DFT code. rev-vdW-DF2 made the structures and vibrations, from starts that learned potentials proposed, and r²SCAN+rVV10, optB88-vdW and RPBE are single points on those structures. optB88-vdW is close kin to rev-vdW-DF2, so their agreement shows little. RPBE has no dispersion, so it binds large fragments too weakly, to the slab and to each other. A star marks what is adsorbed. Energies are electronic, with no zero-point energy unless they say so. PET-MAD ran with D3 dispersion. The slab is Ru100, with its lowest 50 atoms held, in a cell of 1.59 nm² by 25 Å, with a dipole correction. Its k-mesh is 2×2 shifted for structures and 3×3 shifted for energies, which are extrapolated from a Gaussian smearing of 0.2 eV. Each energy had a search for lower electronic states. rev-vdW-DF2's also tested for a magnet, and the other methods have spin only where it found one. In a bond or a structure the slab's atoms are marked (s) and the layer's (l), and z is from the slab's highest atom under the layer alone. Atoms count as bonded within 1.22 times the sum of their covalent radii plus 0.1 Å, and hollows of different stacking aren't told apart. Wavenumbers are with the slab held still, so by the reduced mass the stretch of a bond to one of its atoms is too low, by up to about half where that atom is much the lighter. The layer is held still too, so the stretch of a heavy atom's bond to one of its light atoms can be several times too low. The layer's copies are spectators, and whatever the equation names is added to them. Every structure has that same count, which stay whole on the slab but are arranged anew, and its energy is taken against the layer alone, as its own search arranged it, which needn't be the lowest way. What is added can squeeze the spectators into the rest of a small cell, which can cost more than on a wide face at this coverage. Only a metal atom that is added, bare or in a complex, may bond to spectators, and not if one of its ligands is their like. Any other bond to one counts as another species, and so as another step. Whether such a layer would form, or last at a process's temperature, isn't tested here.", "the_layer_alone_in_rev-vdW-DF2": {"copies_by_their_bonds": {"C to 2 Ru (×4); H to 1 Ru (×4)": 1, "C to 1 Ru (×4); H to 1 Ru (×2)": 1}}, "known_errors": ["Against 9 binding energies of H, O and small molecules on Ru, Rh and Ir, derived from measurements, the mean absolute error was 0.33 eV (29% of the mean size) in rev-vdW-DF2, 0.49 (43%) in r²SCAN+rVV10, 0.33 (29%) in optB88-vdW and 0.29 (25%) in RPBE. In rev-vdW-DF2, all of them were too strong. RPBE's error is mostly that of NH₃ and two alkanes, which it binds too weakly or not at all. In rev-vdW-DF2, 7 differences between them of over 0.2 eV (0.61 on average) were 25% off, and 100% had the right sign. So rev-vdW-DF2 missed our pass mark (0.2 eV and 25%, with differences under 50% off and 85% right in sign). Trends between faces are barely tested. No measured case had a halogen, a precursor or a large ligand, or was on Mo or a compound.", "That check is of clean faces. Among spectators only two values were checked, water's binding among O on Ru and CO's barrier to burning among O on Rh (with 0.44 of a layer, against the measured 0.5), and the mean absolute error was 0.18 eV (20% of the mean size) in rev-vdW-DF2, 0.33 (37%) in r²SCAN+rVV10, 0.18 (21%) in optB88-vdW and 0.27 (30%) in RPBE. These are too few for a pass.", "A lower arrangement may exist. A fragment that is no step's reactant has seldom had such a start.", "Of 161 random states and tops on covered faces, a search twice as long from another seed found one lower by over 0.1 eV for 29 (18%), by 1.12 eV at most, and only a higher one for 25. It found one for 1 of the 2 that had none.", "In 14 random cases with no spin in the narrower cells, VASP's r²SCAN+rVV10 gave the saddles' heights over their two ends within 0.008 eV of this program's on average (1.0% of their mean size), and 0.04 eV at worst."], "search": "The learned potential PET-MAD relaxed 73 starts, and then 32 changes to the lowest. Some were set aside, as a spectator broke up (14 starts). Another learned potential relaxed the lowest again. DFT relaxed 4 of the proposed structures.", "reaction": "CH3(g) → CH3*", "its_energy_eV": {"covered": {"rev-vdW-DF2": -2.23, "r²SCAN+rVV10": -2.15, "optB88-vdW": -2.02, "RPBE": -1.53, "range": "0.70 eV, 35% of their mean size (0.21 eV without RPBE)", "signs": "agree"}, "clean": {"rev-vdW-DF2": -2.48, "r²SCAN+rVV10": -2.46, "optB88-vdW": -2.33, "RPBE": -1.78}}, "rise_from_the_clean_face_eV": {"rev-vdW-DF2": 0.26, "r²SCAN+rVV10": 0.31, "optB88-vdW": 0.31, "RPBE": 0.26, "range": "0.05 eV, 18% of their mean size (0.05 eV without RPBE)", "signs": "agree"}, "in_rev-vdW-DF2": {"bonded": "C to 3 Ru", "bonded_on_the_clean_face": "C to 3 Ru", "bonds_to_the_slab_Å": {"C1–Ru(s)": [2.28, 2.28, 2.28]}, "own_bonds_Å": {"C1–H2": 1.12, "C1–H3": 1.13, "C1–H4": 1.13}, "bader_charge_e": -0.33, "bader_charges_e": {"C1": -0.41, "H2": 0.02, "H3": 0.03, "H4": 0.03}, "work_function_eV": {"the_layer_alone": 3.68, "with_it": 3.54}, "wavenumbers_cm-1": "226 232 342 414 445 465 1158 1260 1268 2656 2703 2722", "to_the_nearest_spectators_Å": ["H2–H(l) 2.93", "H2–H(l) 4.54"], "structure_Å": "C1 0.00 0.00 1.21; H2 -0.89 -0.52 1.66; H3 0.00 1.04 1.64; H4 0.91 -0.52 1.64; Ru(s) -1.35 -0.79 -0.45; Ru(s) 1.36 -0.79 -0.45; Ru(s) 0.00 1.57 -0.44; H(l) -3.14 -1.88 2.95; H(l) -0.58 -5.02 2.18"}, "notes": ["Some of the clean face's values are from a cell of another width."], "run_times": ["a search for a fragment's layers with the learned potential PET-MAD (260 atoms): 7,534 s on 16 vCPUs (AMD EPYC).", "anneals by molecular dynamics, and relaxations with a learned potential, and not DFT (140 atoms): 61 s on one shared H100.", "relaxations with a learned potential, and not DFT, 2 runs (140 to 144 atoms): 1 to 2 s each on one shared H100.", "rev-vdW-DF2 relaxation of a slab in our DFT code, 9 runs (140 to 144 atoms): 199 to 499 s each on 16 vCPUs (AMD EPYC, Intel Xeon).", "rev-vdW-DF2 single point on a slab in our DFT code, with a search for lower electronic states, 3 runs (140 to 144 atoms): 154 to 1,762 s each on 16 vCPUs (AMD EPYC, Intel Xeon).", "a search for a fragment's poses with the learned potential PET-MAD (104 atoms): 128 s on 16 vCPUs (AMD EPYC).", "a search for a fragment's poses among spectators with the learned potential PET-MAD (144 atoms): 433 s on 16 vCPUs (AMD EPYC).", "r²SCAN+rVV10 single point on a slab in our DFT code, with a search for lower electronic states, 2 runs (140 to 144 atoms): 561 to 619 s each on 16 vCPUs (AMD EPYC, Intel Xeon).", "optB88-vdW single point on a slab in our DFT code, with a search for lower electronic states, 2 runs (140 to 144 atoms): 165 to 307 s each on 16 vCPUs (AMD EPYC, Intel Xeon).", "RPBE single point on a slab in our DFT code, with a search for lower electronic states, 2 runs (140 to 144 atoms): 106 to 278 s each on 16 vCPUs (AMD EPYC, Intel Xeon).", "rev-vdW-DF2 force constants of an adsorbate by finite differences in our DFT code (144 atoms): 2,253 s on 16 vCPUs (Intel Xeon)."]}